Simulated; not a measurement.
{"formula": "RbTbSe2", "space_group": "R-3m", "property": "a lanthanide's 4f levels, the gap with them, and whether a valence holds", "method": {"name": "r²SCAN+U on the 4f shell, starting from the crystal as relaxed in r²SCAN+rVV10", "program": "our DFT code", "settings": {"U": 5, "valence": 3}, "run_in": "r²SCAN+U, with Tb³⁺ and U = 5 eV", "in_general": "The crystal is recalculated, unmoved, with U on the 4f electrons, their spins usually parallel, without spin–orbit coupling or multiplets. Gaps are mostly too narrow: at U = 5 eV, EuO gets 0.3 eV in its measured cell, against 0.9 measured (Steeneken, arXiv:1203.6771), and less if relaxed without U. Trivalent ions' 4f levels lie 1.5 to 2.5 eV too low against anions' states, which widens Ce³⁺'s gaps. Our DFT code or VASP gives the states and their weights on the 4f shell, and our own scripts steer the shell to its valence and read the levels from those weights.", "caveats": ["Against an anion's states this method often puts a trivalent ion's 4f levels 1.5 to 2.5 eV too low, as measured gaps show.", "The U of 5 eV was chosen here among published values, partly by the measured gaps of the lanthanides' sesquioxides, which may have included this crystal.", "Our PAW files hold the 4f electrons of Tb in the core, as those of a trivalent ion, so its 4f moments and levels are left out unless a method treats that shell by name."]}, "notes": ["Which orbitals are filled was chosen by a search in PBEsol+U, which doesn't prove that no filling is lower."], "structure": {"cell": {"a": 4.207, "c": 23.691}, "sites": [["Rb", "3a", 0, 0, 0], ["Tb", "3b", 0, 0, 0.5], ["Se", "6c", 0, 0, 0.2327]], "relaxed_in": "r²SCAN+rVV10", "starting_structure": "a measured one from the Crystallography Open Database"}, "values": {"band_gap_with_the_4f_electrons_by_r²SCAN+U_in_eV": 2.06, "position_of_the_highest_filled_4f_level_by_r²SCAN+U_in_eV": -2.9, "position_of_the_lowest_empty_4f_level_by_r²SCAN+U_in_eV": 3.3, "whether_the_4f_shell_keeps_its_valence_in_r²SCAN+U": true}, "notes_on_the_results": {"notes": ["4f levels: our DFT code calculated the crystal again in r²SCAN+U, with U − J = 5 eV on Tb's 4f electrons, which are in the valence, without spin–orbit coupling and without moving an atom. It started Tb as Tb³⁺, 4f⁸, with all 4f spins parallel.", "The shell keeps that count. Its empty orbitals take 0.05 electrons more, by mixing with the neighbours' states.", "The highest filled 4f level is centred 2.9 eV below the top of the filled states that are less than half 4f, and the lowest empty one 3.3 eV above that top. Against an anion's states this method often puts a trivalent ion's 4f levels 1.5 to 2.5 eV too low, as measured gaps show.", "Band gap with the 4f electrons: 2.06 eV, from states that are 0% 4f to states that are 0% 4f.", "The spin moment on Tb is 6.03 μB, and the net spin moment 6.00 μB per formula unit. By Hund's rules the free ion has an orbital moment too, which is left out here, and which adds to the spin, for J = 6 and gJ = 9.00 μB."]}, "run_times": {"this_calculation": ["Our DFT code, r²SCAN+U ground state and band edges, after a search of 4f occupations in PBEsol+U (4 atoms, 50 k-points, spin-polarised): 14 s on 16 vCPUs (Intel Xeon)."]}}